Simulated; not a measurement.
{"formula": "RbCdRuCl6", "space_group": "C2", "property": "electric field gradients and quadrupole couplings", "method": {"name": "r²SCAN+rVV10", "program": "dft", "known_error": "In our tests on 74 crystals, none a known magnet or with a U, 83 quadrupole couplings lay typically 10% from the measured ones, but small ones can be far off, and in four salts with nearly degenerate d orbitals Fe's Mössbauer splittings were mostly 1.6 to 3 times too large."}, "notes": ["The gradients are for atoms at rest. Vzz is the tensor's principal value of largest size. A coupling is the size of eQVzz/h, for the isotope's tabulated quadrupole moment Q (Stone, IAEA, INDC(NDS)-0833, 2021). A site's number counts its element's sites in the structure's order.", "The gradients are those of the magnetic state, whose order, uneven filling of the orbitals or slight distortion can give a site a gradient or an asymmetry that the structure's symmetry forbids. Where it makes a site's atoms differ, the largest is given. An NQR line leaves out the hyperfine field of that order, which would split it.", "The remaining notes are on the crystal's structure and ground state.", "Without a U, the gap in r²SCAN+rVV10 of a compound with moments on an open d shell can be several times too narrow.", "r²SCAN+rVV10 can choose the wrong magnetic order, or give one to a crystal that really has none."], "caution": "Some of these results are doubtful; see the notes after them.", "values": {"sites": {"Rb1": {"Vzz_1e21_V_per_m2": -3.39, "asymmetry": 0.4, "isotope": "87Rb", "quadrupole_coupling_size_MHz": 10.9, "highest_NQR_line_MHz": 5.62}, "Rb2": {"Vzz_1e21_V_per_m2": -2.71, "asymmetry": 0.15, "isotope": "87Rb", "quadrupole_coupling_size_MHz": 8.74, "highest_NQR_line_MHz": 4.39}, "Cd": {"Vzz_1e21_V_per_m2": 3.01, "asymmetry": 0.44}, "Ru": {"Vzz_1e21_V_per_m2": 17.5, "asymmetry": 0.28, "isotope": "101Ru", "quadrupole_coupling_size_MHz": 194, "highest_NQR_line_MHz": 57.5}, "Cl1": {"Vzz_1e21_V_per_m2": 13.4, "asymmetry": 0.7, "Vzz_axis": "towards a neighbouring Ru", "isotope": "35Cl", "quadrupole_coupling_size_MHz": 26.5, "highest_NQR_line_MHz": 14.3}, "Cl2": {"Vzz_1e21_V_per_m2": 12.9, "asymmetry": 0.69, "Vzz_axis": "towards a neighbouring Ru", "isotope": "35Cl", "quadrupole_coupling_size_MHz": 25.4, "highest_NQR_line_MHz": 13.7}, "Cl3": {"Vzz_1e21_V_per_m2": 13.7, "asymmetry": 0.86, "Vzz_axis": "towards a neighbouring Ru", "isotope": "35Cl", "quadrupole_coupling_size_MHz": 27.1, "highest_NQR_line_MHz": 15.1}, "Cl4": {"Vzz_1e21_V_per_m2": 13.5, "asymmetry": 0.69, "Vzz_axis": "towards a neighbouring Ru", "isotope": "35Cl", "quadrupole_coupling_size_MHz": 26.6, "highest_NQR_line_MHz": 14.3}, "Cl5": {"Vzz_1e21_V_per_m2": 13.4, "asymmetry": 0.83, "Vzz_axis": "towards a neighbouring Ru", "isotope": "35Cl", "quadrupole_coupling_size_MHz": 26.5, "highest_NQR_line_MHz": 14.7}, "Cl6": {"Vzz_1e21_V_per_m2": 13.1, "asymmetry": 0.8, "Vzz_axis": "towards a neighbouring Ru", "isotope": "35Cl", "quadrupole_coupling_size_MHz": 25.9, "highest_NQR_line_MHz": 14.3}}}, "structure": {"cell": {"a": 15.562, "b": 11.151, "c": 6.57, "beta": 114.34}, "sites": [["Rb", "2a", 0, 0, 0], ["Rb", "2b", 0, 0.4689, 0.5], ["Cd", "4c", 0.2464, 0.815, 0.7226], ["Ru", "4c", 0.2479, 0.1514, 0.7681], ["Cl", "4c", 0.1464, 0.2832, 0.8486], ["Cl", "4c", 0.1483, 0.166, 0.3833], ["Cl", "4c", 0.1524, 0.6558, 0.843], ["Cl", "4c", 0.1528, 0.5059, 0.2863], ["Cl", "4c", 0.1533, 0.9915, 0.7958], ["Cl", "4c", 0.1584, 0.805, 0.2876]], "relaxed_in": "r²SCAN+rVV10", "starting_structure": "a calculated one from the Alexandria database"}, "ground_state": {"method": "r²SCAN+rVV10", "program": "dft", "energy_above_hull_meV_per_atom": 48, "magnetic_order": "ferromagnetic", "kind_of_order_is_decided_in_this_method": false}, "notes_on_the_results": {"notes": ["By Löwdin's projections, Cl1's p orbital along the axis of Vzz holds 1.68 electrons, and the two across it 1.92 each on average; Cl3's p orbital along the axis of Vzz holds 1.68 electrons, and the two across it 1.92 each on average; Cl4's p orbital along the axis of Vzz holds 1.68 electrons, and the two across it 1.92 each on average. These counts move charge from anions to cations, so they compare only between sites with like neighbours, and to about 0.03 electron. In our tests such counts followed large changes of a gradient, but not always those of about 10%.", "Where the asymmetry is near 1, Vzz's sign and axis say little.", "The remaining notes are on the crystal's structure and ground state.", "The crystal's relaxation began in space group P312 with 9 atoms in the primitive cell, and didn't keep that symmetry.", "The ground state leaves out spin–orbit coupling, which is strong on Ru, and can change or remove the moments, and with them the order and any gap."]}, "run_times": {"this_property": ["r²SCAN+rVV10 single point with electric field gradients (36 atoms, 48 k-points, spin-polarised): 4.4 min on 16 vCPUs (Intel Xeon).", "r²SCAN+rVV10 single point (36 atoms, 48 k-points, spin-polarised): 5.1 min on 16 vCPUs (Intel Xeon).", "Together these used 2.5 vCPU-hours."]}}